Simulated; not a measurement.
{"formula": "TlCaUCl6", "space_group": "P-31c", "property": "effective masses", "method": {"name": "r²SCAN+U without spin–orbit coupling or phonons, as the bare bands' conductivity masses, averaged over each edge's carriers at 300 K", "program": "The DFT code and BoltzTraP2 26.3.1"}, "notes": ["A carrier's mass is the harmonic mean over directions.", "The distance to the next band is the least at one k-point, among the states within 0.1 eV of the edge.", "A density-of-states mass is that of one band with both spins which would hold as many carriers.", "The moments are held in their order, which a real crystal may have lost at 300 K. Another order, even of nearly the same energy, can halve or double a heavy mass.", "Values are capped at 50 mₑ. A heavier mass is only rough, and the interpolation's noise can make it far too light.", "These masses can depend strongly on the U, and with the same U two codes differed by a quarter in one of our tests. Real carriers in such a crystal may hop as small polarons, which are left out.", "In reality an actinide's 5f bands are much changed by spin–orbit coupling and by correlation, which are left out, so the figures for any edge that is made of them are only a rough guide.", "The remaining notes are on the crystal's structure and ground state.", "The ground state's moments on uranium are the spins alone, without the orbital moments that spin–orbit coupling brings. The real moments on uranium, and their order, may be quite different, or they may vanish.", "In our tests on UO₂, CeO₂ and CeF₃, the gap in r²SCAN+U was about 1 to 3 eV too narrow (against the measured gaps in Chen and Kaltsoyannis, J. Phys. Chem. C 126, 11426, 2022; Lukens et al., Chemical Science, 2023; and Itoh et al., Journal of Luminescence, 2009).", "With spin–orbit coupling a gap in r²SCAN+U is usually too narrow, so it needn't be nearer the real one than the gap without.", "r²SCAN+U can choose the wrong magnetic order, or give one to a crystal that really has none."], "caution": "Some of these results are doubtful; see the notes after them.", "values": {"electron_mass_mₑ": 3.8, "electron_masses_by_direction_mₑ": {"in the ab plane": 3.2, "along c": 5.6}, "electron_density_of_states_mass_mₑ": 3.7, "effective_density_of_conduction_states_at_300_K_per_cm3": 1.8e+20, "conduction_bottom_at": "M", "distance_to_the_next_conduction_band_of_its_spin_eV": 0.0, "distance_to_the_conduction_bottom_of_the_other_spin_eV": 0.33, "hole_mass_mₑ": "over 50", "hole_masses_by_direction_mₑ": {"in the ab plane": "over 50", "along c": "over 50"}, "hole_density_of_states_mass_mₑ": 35, "effective_density_of_valence_states_at_300_K_per_cm3": 5.2e+21, "valence_top_at": "M", "distance_to_the_next_valence_band_of_its_spin_eV": 0.0, "distance_to_the_valence_top_of_the_other_spin_eV": 2.44}, "structure": {"cell": {"a": 7.253, "c": 13.344}, "sites": [["Tl", "2b", 0, 0, 0], ["Ca", "2c", "1/3", "2/3", 0.25], ["U", "2d", "2/3", "1/3", 0.25], ["Cl", "12i", 0.0037, 0.3716, 0.1353]], "relaxed_in": "r²SCAN+U (U = 1 eV on uranium)", "starting_structure": "a calculated one from the Alexandria database"}, "ground_state": {"method": "r²SCAN+U", "program": "dft", "energy_above_hull_meV_per_atom": 42, "magnetic_order": "ferromagnetic", "kind_of_order_is_decided_in_this_method": false}, "notes_on_the_results": {"notes": ["Holes, whose edge lies at M: 500 mₑ in the ab plane and 340 along c, with a harmonic mean of 430. Their density-of-states mass, that of one band with both spins which would hold as many carriers as all their valleys do, is 35.0 mₑ. Two bands of one spin meet at the edge, to within 5 meV. The other spin's edge lies about 2.44 eV lower.", "The remaining notes are on the crystal's structure and ground state.", "The magnetic order is undecided, since the lowest states are too close to rank with confidence. The spins lie 7.3 Å or more apart and hardly couple, so they would be paramagnetic at all but the lowest temperatures.", "The gap depends on the order: in r²SCAN+U and on the same k-points, another state, with opposed spins and no net moment, has a gap that is 0.05 eV wider."], "on_the_method": {"known_error": "We have no test on magnets or on bands as narrow as its electrons' and holes', whose masses depend strongly on the functional and the U, and whose real carriers often hop as small polarons."}}, "run_times": {"this_property": ["r²SCAN+U single point with band energies, 5 runs (18 atoms, 75 k-points, spin-polarised): from 49 s (bands at 97 k-points) to 4.9 min (bands at 320 k-points) on 16 vCPUs, summing to 12 min.", "BoltzTraP2, band interpolation and Boltzmann transport (18 atoms, 20 bands, 138 irreducible k-points): 5 s on 4 vCPUs (AMD EPYC).", "Together these used 3.3 vCPU-hours."]}}